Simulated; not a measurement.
{"formula": "SrCo3(CO3)4", "space_group": "R3", "property": "magnetic ground state among collinear orders", "method": {"name": "r²SCAN+U (U = 2.3 eV on Co)", "program": "dft", "known_error": "On oxides and halides with a U in our tests, it told rightly whether a magnet has a net moment or is an antiferromagnet in 158 of 184, missed measured ordered moments by 0.3 μB on average, and gave an order to 10 of 11 that really have none. Its competing phases and elements may have used one too. Put on one zero, their energies agreed within 0.13 meV per atom in nine of ten, but about one magnetic run in fifty ended in another state."}, "notes": ["The moments are spins alone, and a site's is that within a sphere whose radius is about 0.4 of its atom's shortest bond.", "A label such as O1 counts that element's sites, in the structure's order.", "In our tests on oxides, the gap in r²SCAN with a U missed measured ones by 0.5 eV on average, and was about as often too wide as too narrow.", "With a U, an order of the d orbitals can distort a crystal far more than it really does."], "caution": "Some of these results are doubtful; see the notes after them.", "values": {"magnetic_order": "ferrimagnetic", "kind_of_order_is_decided_in_this_method": false, "net_moment_μB_per_formula_unit": 3.0, "magnetisation_T": 0.16, "site_moments_μB": {"Co": [2.63, -2.62], "O1": [0.04, 0.0], "O4": [0.04, 0.0]}, "list_of_orders": [{"order": "spins opposed in 1/3 of the Co–Co pairs at 3.34 Å and all at 4.41 Å", "energy_meV_per_magnetic_atom": -1.2}, {"order": "the ground state's order (spins opposed in 2/3 of the Co–Co pairs at 3.34 Å and 2/3 at 4.41 Å)", "energy_meV_per_magnetic_atom": -1.2}, {"order": "spins opposed in all of the Co–Co pairs at 3.34 Å and 1/3 at 4.41 Å", "energy_meV_per_magnetic_atom": -1.2}, {"order": "spins opposed in none of the Co–Co pairs at 3.34 Å and 2/3 at 4.41 Å", "energy_meV_per_magnetic_atom": -1.0}, {"order": "parallel spins", "energy_meV_per_magnetic_atom": 0}]}, "structure": {"cell": {"a": 9.615, "c": 7.966}, "sites": [["Sr", "3a", 0, 0, 0], ["Co", "9b", 0.0016, 0.5451, 0.0021], ["C", "3a", 0, 0, 0.5004], ["C", "9b", 0.0005, 0.4533, 0.502], ["O", "9b", 0.0017, 0.589, 0.5048], ["O", "9b", 0.0098, 0.21, 0.1881], ["O", "9b", 0.1329, 0.4552, 0.4801], ["O", "9b", 0.1359, 0.1321, 0.5001]], "relaxed_in": "r²SCAN+U (U = 2.3 eV on Co)", "starting_structure": "a calculated one from the Alexandria database"}, "ground_state": {"method": "r²SCAN+U", "program": "dft", "energy_above_hull_meV_per_atom": 34}, "notes_on_the_results": {"notes": ["By their coarse meshes of k-points, the list's energies can be several meV off.", "The crystal's structure is within 0.1 Å of space group R32.", "The crystal's relaxation began in space group R32 with 20 atoms in the primitive cell, and didn't keep that symmetry.", "The magnetic order is undecided, since the lowest states are too close to rank with confidence. One of them has opposed spins and no net moment, and the values are for another. Spins are opposed in 2/3 of the Co–Co pairs at 3.35 Å and in 2/3 at 4.40 Å.", "This is the lowest state found from ten collinear starts. The list's distances and energies, per Co, are from rougher runs with fewer k-points, on the structure relaxed from parallel spins. With the two compared states relaxed and with the full k-points, this state lies 1.2 meV per Co below parallel spins. The gap depends on the order: in r²SCAN+U and on the same k-points, another state, with opposed spins and no net moment, has a gap that is 0.12 eV wider. In the rougher runs, an opposed order at −1.2 meV per Co has a gap in r²SCAN+U that is 0.20 eV wider than parallel spins'. The list leaves out further states, from −1.0 up.", "The electrons with a U may settle in several states, and this is the lowest that a search found in this cell. The orbitals with a U have less symmetry than the starting structure, and the atoms were free to follow."]}}